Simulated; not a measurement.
{"formula": "CaBi2Ta2O9", "space_group": "Cmc2_1", "property": "point defect", "of": {"defect": "Bi on Ca's site"}, "method": {"name": "HSE06 supercell at one k-point, with the atoms held where r²SCAN left them after a search in PBEsol, and corrected for its size", "program": "VASP 6.6.1, with our DFT code for the band gap and the permittivities, and pydefect 0.10.1 for the correction", "known_error": "This sort of defect wasn't checked systematically, but donors' levels deeper than 0.1 eV were 0.3 eV from measured ones on average, and anion vacancies' 0.5 eV."}, "notes": ["Charges from +3 to +1 were calculated, in a supercell of 112 atoms whose images lie 11.0 Å apart. There, at one mean-value k-point, away from Γ, VASP relaxed ten defect structures with PBEsol, and then, with r²SCAN, the best at each charge that the defect held. A relaxation stops, often at its first step in the second functional, once it is predicted to gain under 4 meV more in the first or 8 meV in the second, and that gain is counted. One that runs out of steps may have up to 50 meV left. The size correction (after Kumagai and Oba) uses a static permittivity of 55 to 68 by axis.", "Only the nearest neighbours are listed, so longer bonds may be left out.", "The remaining notes are on the crystal's structure and ground state.", "With spin–orbit coupling a gap in r²SCAN is usually too narrow, so it needn't be nearer the real one than the gap without."], "caution": "Some of these results are doubtful; see the notes after them.", "structure": {"cell": {"a": 25.101, "b": 5.435, "c": 5.491}, "sites": [["Ca", "4a", 0, 0.2447, 0], ["Bi", "8b", 0.1989, 0.2213, 0.0418], ["Ta", "8b", 0.0815, 0.2525, 0.4659], ["O", "4a", 0, 0.3274, 0.4297], ["O", "8b", 0.0615, 0.0371, 0.7342], ["O", "8b", 0.0858, 0.4483, 0.1515], ["O", "8b", 0.1543, 0.1722, 0.4522], ["O", "8b", 0.251, 0.484, 0.2635]], "relaxed_in": "r²SCAN", "starting_structure": "a measured one from the Crystallography Open Database"}, "values": {"host_band_gap_eV": 4.25, "stable_charges": [1, 0], "further_charges_may_be_stable": true, "transition_levels": [{"charges": "+1/0", "above_valence_band_eV": 4.25, "below_conduction_band_eV": 0.0, "kind": "shallow donor"}]}, "ground_state": {"method": "r²SCAN", "program": "our DFT code", "energy_above_hull_meV_per_atom": 0, "magnetic_order": "none"}, "notes_on_the_results": {"notes": ["VASP then ran HSE06 on two of the defect's structures and on the perfect cell, with the atoms held. Those are the states that were stable in r²SCAN or might become so, and the hybrid hasn't tested any other charge. The valence-band top is the perfect cell's highest level, moved by r²SCAN's step from its k-point to the true top, and the gap of 4.3 eV is HSE06's by our DFT code. These values leave out spin–orbit coupling, which narrows the ground state's gap by 0.15 eV.", "As the Fermi level rises through the gap, the defect's charge goes from +1 to 0. (+1/0) is shallow: no supercell had that charge, and a hydrogen-like model with a calculated band mass of 0.83 free-electron masses binds it by under 0.01 eV. No negative state was found to be stable in the gap (but no starting structure put a second electron into the first one's distortion).", "Counting from the valence-band top, the study from r²SCAN's energies, in the same gap, has (+1/0) at 4.16 eV. That study's energy at a charge of 0 isn't plain r²SCAN's, whose self-interaction tends to spread a carrier. The trapped electron's energy is taken from its orbital, as calculated in the same structure without that carrier. Not all of that study's levels are settled.", "At a charge of +1, it has 8 O at 2.31 to 2.53 Å, where Ca had 8 O at 2.36 to 2.56 Å.", "At a charge of 0, HSE06 leaves a force of 1.1 eV/Å, net of any in the perfect cell, on an atom of a localised state that misses being stable by 0.11 eV, so that state might gain up to some tenths of an eV by relaxing.", "No run was made at a charge of 0, so a deeper state there isn't ruled out. No run was made at a negative charge, since the search stops where PBEsol shows no level of the defect's own for more electrons, so such a state isn't ruled out.", "A shallow level's depth isn't the hybrid's own, since the model takes its mass and permittivity from the study in r²SCAN. In such a compound of Bi and Ta, HSE06's gap may be too wide as well as too narrow, and the levels' depths err with it.", "The remaining notes are on the crystal's structure and ground state.", "Learned potentials relaxed some other structures of this formula and put them higher, and DFT didn't calculate them, so one may still be lower.", "Without spin–orbit coupling, a wide gap in r²SCAN of an oxide of Bi is typically within about 10% of the measured edge of absorption."]}, "run_times": {"this_property": ["Our DFT code, r²SCAN single point (28 atoms, 36 k-points): 22 s on 4 vCPUs (AMD EPYC).", "Our DFT code, HSE06 single point with band energies (28 atoms, 20 k-points, bands at 2 k-points): 2.3 min on 16 vCPUs (AMD EPYC).", "Our DFT code, r²SCAN single point with band energies (28 atoms, 72 k-points, bands at 4 k-points): 21 s on 16 vCPUs (AMD EPYC).", "Our DFT code, r²SCAN DFPT Γ-point phonons, permittivity and Born charges with their ground state (28 atoms, 36 k-points, further k-points of its own for the field's response): 5.5 min on 4 vCPUs (Intel Xeon 6975P-C).", "Our DFT code, r²SCAN DFPT Γ-point phonons with their ground state (28 atoms, 100 k-points): 2.7 min on 16 vCPUs (AMD EPYC).", "pydefect, finite-size charge corrections, 19 runs: 2 to 3 s each on 4 vCPUs (AMD EPYC), summing to 46 s.", "Its runs, timed or not, include those on the perfect crystal, and the semilocal search for the defect's structures."]}}